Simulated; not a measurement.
{"formula": "Ta2Pt3Se8", "space_group": "Pbam", "property": "point defect", "of": {"defect": "Pt on Ta's site"}, "method": {"name": "HSE06 supercell at one k-point, with the atoms held where r²SCAN left them after a search in PBEsol, and corrected for its size", "program": "VASP 6.6.1, with our DFT code for the band gap and the permittivities, and pydefect 0.10.1 for the correction"}, "notes": ["Charges from +3 to −3 were calculated, in a supercell of 78 atoms whose images lie 10.8 Å apart. There, at one mean-value k-point, away from Γ, VASP relaxed 24 defect structures with PBEsol, and then, with r²SCAN, the best at each charge that the defect held. A relaxation stops, often at its first step in the second functional, once it is predicted to gain under 4 meV more in the first or 8 meV in the second, and that gain is counted. One that runs out of steps may have up to 50 meV left. The size correction (after Kumagai and Oba) uses a static permittivity of 11.7 to 18.6 by axis.", "Each charge's spin was chosen at a k-point that splits degenerate levels, and in PBEsol unless another came close there, so a higher one may be the true one. Only the nearest neighbours are listed, so longer bonds may be left out."], "caution": "Some of these results are doubtful; see the notes after them.", "structure": {"cell": {"a": 11.07, "b": 15.297, "c": 3.587}, "sites": [["Pt", "2a", 0, 0, 0], ["Pt", "4g", 0.1441, 0.2778, 0], ["Ta", "4h", 0.2006, 0.8749, 0.5], ["Se", "4g", 0.0308, 0.8418, 0], ["Se", "4g", 0.2216, 0.9996, 0], ["Se", "4h", 0.0667, 0.3747, 0.5], ["Se", "4h", 0.2347, 0.7085, 0.5]], "relaxed_in": "r²SCAN", "starting_structure": "a calculated one from the Materials Project"}, "values": {"host_band_gap_eV": 1.17}, "ground_state": {"method": "r²SCAN", "program": "our DFT code", "energy_above_hull_meV_per_atom": 0, "magnetic_order": "none"}, "notes_on_the_results": {"notes": ["VASP then ran HSE06 on seven of the defect's structures and on the perfect cell, with the atoms held. Those are the states that were stable in r²SCAN or might become so, with any other spin that lay lowest in PBEsol but that neither of the two could hold, and the hybrid hasn't tested any other charge. The valence-band top is the perfect cell's highest level, moved by r²SCAN's step from its k-point to the true top, and the gap of 1.2 eV is HSE06's by our DFT code. These values leave out spin–orbit coupling, which narrows the ground state's gap by 0.05 eV.", "As the Fermi level rises through the gap, the defect's charge goes from +2 to +1, then 0, then −1. (+2/+1) lies 0.10 eV above the valence-band top and 1.07 eV below the conduction-band bottom. (+1/0) lies 0.50 eV above the valence-band top and 0.66 eV below the conduction-band bottom. (0/−1) lies 0.97 eV above the valence-band top and 0.20 eV below the conduction-band bottom.", "Counting from the valence-band top, the study from r²SCAN's energies, in the same gap, has (+2/+1) at 0.22 eV; (+1/0) at 0.51 eV; (0/−1) at 0.86 eV.", "At a charge of −1, it has 5 Se at 2.47 to 2.54 Å, where Ta had 6 Se at 2.57 to 2.65 Å and 2 Pt at 2.90 Å (of which 2 Pt are now 3.53 Å away and 1 Se is now 3.76 Å away), and lies 0.8 Å off the site. At a charge of 0, with one unpaired electron and 39% of the atoms' spin on one Se, it has 5 Se at 2.49 to 2.65 Å and 1 Pt at 2.69 Å, where Ta had 6 Se at 2.57 to 2.65 Å and 2 Pt at 2.90 Å (of which 1 Pt is now 3.26 Å away and 1 Se is now 3.19 Å away), and lies 0.5 Å off the site. At a charge of +1, it has 6 Se at 2.54 to 2.69 Å and 1 Pt at 2.81 Å, where Ta had 6 Se at 2.57 to 2.65 Å and 2 Pt at 2.90 Å (of which 1 Pt is now 3.24 Å away). At a charge of +2, with one unpaired electron and 56% of the atoms' spin on one Pt and three Se, it has 6 Se at 2.57 to 2.65 Å and 2 Pt at 2.86 to 2.96 Å, where Ta had 6 Se at 2.57 to 2.65 Å and 2 Pt at 2.90 Å.", "Where Pt has a partly filled d or f shell, its levels are less sure, since its structures and spins come from semilocal functionals, and a hybrid too can misplace such a shell. This method has missed carriers that trap themselves on low-spin Co in its oxides, so it may miss one on Pt here, and a level near a band edge may in truth be deeper. That near the valence-band top, and at so high a charge, (+2/+1) may not lie in the gap at all, given the error of the correction for the cell's size.", "In r²SCAN another spin lay about as low at a charge of +1. The hybrid may not have been run with that spin, so such a charge may be more stable than it seems here.", "The remaining notes are on the crystal's structure and ground state.", "At its size, the gap in r²SCAN is typically 20 to 40% too narrow, by our tests, and can be under half the real one."], "on_the_method": {"known_error": "This sort of defect wasn't checked systematically, but donors' levels deeper than 0.1 eV were 0.3 eV from measured ones on average, and anion vacancies' 0.5 eV."}}, "run_times": {"this_property": ["Our DFT code, r²SCAN single point (26 atoms, 20 k-points): 24 s on 4 vCPUs (AMD EPYC).", "Our DFT code, HSE06 single point with band energies (26 atoms, 24 k-points, bands at 2 k-points): 5.2 min on 32 vCPUs (AMD EPYC).", "Our DFT code, HSE06 single point (26 atoms, 24 k-points): 4.2 min on 32 vCPUs (AMD EPYC).", "Our DFT code, r²SCAN single point with band energies (26 atoms, 32 k-points, bands at 4 k-points): 42 s on 4 vCPUs (AMD EPYC).", "Our DFT code, r²SCAN DFPT Γ-point phonons, permittivity and Born charges with their ground state (26 atoms, 40 k-points, further k-points of its own for the field's response): 15 s on one H100 GPU.", "pydefect, finite-size charge corrections, 40 runs: 2 to 4 s each on 4 vCPUs, summing to 1.8 min.", "Its runs, timed or not, include those on the perfect crystal, and the semilocal search for the defect's structures."]}}